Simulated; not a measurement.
{"formula": "La4NiSi3", "space_group": "Pmm2", "property": "surface energy and work function", "of": {"face": "(0 1 1)", "terminations": ["half a plane of La, with 2 La at 1.18 Å and NiSi at 2.43 Å beneath it as cut", "half a plane of La, with 2 Si at 1.25 Å beneath it as cut"]}, "method": {"name": "r²SCAN on a slab", "program": "dft", "known_error": "In our r²SCAN tests on four faces of Fe and Ni, work functions were 0.25 to 1.0 eV too low, and Fe's mean surface energy matched measurement; other magnets' are untested."}, "notes": ["The slab was started in the crystal's magnetic order, and no other was tried at the face.", "The surface stress is rough: in our test on one face of a metal, it went from 0.8 to 1.9 N/m with the mesh and the thickness.", "The cut leaves half of one plane on each side, and a face that ends in a whole plane can have very different values.", "The slab's two sides differ, so its energy and stress are their means, and any pair of numbers is in the order of the terminations.", "The slab is bare and stoichiometric. A learned potential (PET-OMat) chose its cut and starting positions, from which r²SCAN relaxed it, with its middle held. A reconstruction may have been missed, and no other thickness was tried."], "caution": "The crystal's structure or ground state is in some doubt; see the notes after the results.", "structure": {"cell": {"a": 4.075, "b": 4.456, "c": 11.192}, "sites": [["La", "1a", 0, 0, 0], ["La", "1b", 0, 0.5, 0.4891], ["La", "1c", 0.5, 0, 0.7093], ["La", "1d", 0.5, 0.5, 0.2162], ["Ni", "1a", 0, 0, 0.3053], ["Si", "1b", 0, 0.5, 0.7884], ["Si", "1c", 0.5, 0, 0.4102], ["Si", "1d", 0.5, 0.5, 0.9197]], "relaxed_in": "r²SCAN", "starting_structure": "a calculated one from the Alexandria database", "slab": {"atoms": 24, "thickness_A": 12.4, "surface_cell": {"a": 4.08, "b": 12.05, "gamma": 90.0}}}, "values": {"mean_surface_energy_J_per_m2": 1.16, "work_function_eV": [2.7, 2.77], "mean_tensile_surface_stress_averaged_over_directions_N_per_m": 1.6, "outer_atoms_move_out_from_slab_middle_A": [{"La": -0.13}, {"La": 0.0}]}, "ground_state": {"method": "r²SCAN", "program": "dft", "energy_above_hull_meV_per_atom": 79, "magnetic_order": "ferromagnetic", "kind_of_order_is_decided_in_this_method": false}, "notes_on_the_results": {"notes": ["The cut breaks 20.4 La–Si (3.11 to 3.35 Å), 12.2 La–La (3.67 to 3.90 Å) and 6.1 La–Ni (3.03 to 3.18 Å) bonds per nm², for the two new faces together.", "Another cut of this face gives 1.14 J/m², as the mean of its two sides.", "The remaining notes are on the crystal's structure and ground state.", "The magnetic order is undecided, since a rougher run with opposed spins, which are slight within the atomic spheres, ended near or below parallel spins and wasn't followed up. DFT often gives a metal weak moments that the real one lacks, so this one's may not be real."]}, "run_times": {"this_property": ["The learned potential PET-OMat, first guess at the structure, which DFT may not use (8 atoms): 7 s on 4 vCPUs (AMD EPYC).", "The learned potential PET-OMat, screening and relaxations of candidate slabs, 3 runs (at most 96 atoms): from 35 s (1 face) to 1.9 min (12 faces) on 16 vCPUs, summing to 3.2 min.", "r²SCAN relaxation in a fixed cell, 5 runs (spin-polarised, cell with vacuum): from 23 s (8 atoms, 81 k-points, 4 steps) to 9.1 min (24 atoms, 36 k-points, 8 steps) on 16 vCPUs (Intel Xeon), summing to 23 min.", "r²SCAN single point, 8 runs (spin-polarised): from 46 s (8 atoms, 182 k-points, cell with vacuum) to 8.1 min (24 atoms, 70 k-points, cell with vacuum) on 16 vCPUs, summing to 27 min.", "Together these used 14 vCPU-hours.", "These runs were for 5 cuts of its faces together."]}}